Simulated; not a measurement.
{"formula": "Sr2ScPd4Sn3", "space_group": "P-4m2", "property": "Mössbauer parameters", "of": {"nucleus": "119Sn"}, "method": {"name": "r²SCAN", "program": "dft", "known_error": "In our tests its isomer shifts missed 27 measured ones by 0.12 mm/s on average, and its splittings were typically a quarter off, and too large for tin(II)."}, "notes": ["The parameters are for atoms at rest. Velocities are for the γ ray of 23.87 keV. The splitting has the sign of eQVzz, for the excited level's tabulated quadrupole moment Q of −132 mb (Stone, IAEA, INDC(NDS)-0833, 2021). A site's number counts its element's sites in the structure's order.", "The isomer shift is against CaSnO₃ or SnO₂, from the density at the nucleus by a straight line that is fitted to the measured shifts of 27 sites. How well it ranks similar crystals hasn't been tested.", "Spin–orbit coupling is left out, which can move the gradients at and beside Sn. In our tests it moved some heavy elements' by next to nothing, and Bi's in Bi₂Se₃ by over half."], "structure": {"cell": {"a": 4.562, "c": 11.13}, "sites": [["Sr", "2g", 0, 0.5, 0.2621], ["Sc", "1a", 0, 0, 0], ["Pd", "1c", 0.5, 0.5, 0.5], ["Pd", "1d", 0, 0, 0.5], ["Pd", "2g", 0, 0.5, 0.8626], ["Sn", "1b", 0.5, 0.5, 0], ["Sn", "2g", 0, 0.5, 0.624]], "relaxed_in": "r²SCAN", "starting_structure": "a calculated one from the Alexandria database"}, "values": {"sites": {"Sn1": {"isomer_shift_mm_per_s": 1.62, "quadrupole_splitting_mm_per_s": -0.38, "Vzz_1e21_V_per_m2": 4.59, "asymmetry": 0, "Vzz_axis": "along c"}, "Sn2": {"isomer_shift_mm_per_s": 1.8, "quadrupole_splitting_mm_per_s": -0.15, "Vzz_1e21_V_per_m2": 1.66, "asymmetry": 0.69, "Vzz_axis": "at right angles to c"}}, "mean_isomer_shift_mm_per_s": 1.74}, "ground_state": {"method": "r²SCAN", "program": "dft", "energy_above_hull_meV_per_atom": 48, "magnetic_order": "none"}, "notes_on_the_results": {"notes": ["At Sn2, a coarser mesh of k-points changes the quadrupole splitting by 0.01 mm/s.", "By Löwdin's projections, Sn1's valence shell holds 1.37 s and 3.17 p electrons, of which the p orbital along the axis of Vzz holds 1.02 electrons, and the two across it 1.08 each on average; Sn2's valence shell holds 1.35 s and 2.86 p electrons, of which the p orbital along the axis of Vzz holds 0.96 electrons, and the two across it 0.95 each on average. These counts move charge from anions to cations, so they compare only between sites with like neighbours, and to about 0.03 electron. In our tests an imbalance of under 0.2 electron followed the gradient poorly. In a few test crystals an s electron was worth about +3.6 mm/s of shift, and a p electron −0.4."]}, "run_times": {"this_property": ["r²SCAN single point with electric field gradients (10 atoms, 1,620 k-points): 19 s on 16 vCPUs (AMD EPYC).", "r²SCAN single point with electric field gradients (10 atoms, 784 k-points): 60 s on 4 vCPUs (AMD EPYC).", "r²SCAN single point (10 atoms, 384 k-points): 44 s on 4 vCPUs (AMD EPYC).", "Together these used 12 vCPU-minutes."]}}